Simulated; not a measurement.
{"formula": "Mg2TaPt9", "space_group": "P4/mmm", "property": "plasma frequency and Fermi velocity", "method": {"name": "r²SCAN", "program": "The DFT code and BoltzTraP2 26.3.1", "known_error": "In our tests on 28 metals, its plasma frequencies missed the measured ones by 13% in the median and were mostly too high, most of all in the magnets Fe and FeSn, at 1.7 and 2.6 times the measured."}, "notes": ["BoltzTraP2 interpolated the bands from 702 irreducible k-points. The sums over the Fermi surface are at 300 K, without spin–orbit coupling. The plasma frequency is Drude's, unscreened. All electrons are taken to have one mean free path λ, which isn't calculated. Correlations that make electrons heavier are left out."], "structure": {"cell": {"a": 3.944, "c": 11.799}, "sites": [["Mg", "2g", 0, 0, 0.338], ["Ta", "1a", 0, 0, 0], ["Pt", "1c", 0.5, 0.5, 0], ["Pt", "2e", 0, 0.5, 0.5], ["Pt", "2h", 0.5, 0.5, 0.333], ["Pt", "4i", 0, 0.5, 0.1642]], "relaxed_in": "r²SCAN", "starting_structure": "a calculated one from the Alexandria database"}, "values": {"plasma_frequency_eV": 4.12, "rms_fermi_velocity_1e5_m_per_s": 3.63, "resistivity_times_mean_free_path_1e-16_ohm_m2": 11.8, "lowest_plasma_frequency_eV": 3.67, "highest_plasma_frequency_eV": 4.33, "resistivity_times_mean_free_path_along_best_axis_1e-16_ohm_m2": 10.5, "resistivity_times_mean_free_path_along_worst_axis_1e-16_ohm_m2": 15.5}, "ground_state": {"method": "r²SCAN", "program": "dft", "energy_above_hull_meV_per_atom": 6, "magnetic_order": "none"}, "notes_on_the_results": {"notes": ["The plasma frequency is 4.33 eV in the ab plane and 3.67 along c, with a root mean square of 4.12. On their own k-mesh, these sums have 0.75 states per eV and atom at the Fermi level.", "The resistivity times λ is 10.5 × 10⁻¹⁶ Ω m² in the ab plane and 15.5 along c, with a harmonic mean of 11.8."]}, "run_times": {"this_property": ["r²SCAN single point with band energies (12 atoms, 256 k-points, bands at 56 k-points): 37 s on 4 vCPUs (Intel Xeon).", "r²SCAN single point with band energies, 6 runs (12 atoms, 256 k-points): from 9 s (bands at 126 k-points) to 33 s (bands at 320 k-points) on 16 vCPUs, summing to 1.8 min.", "BoltzTraP2, band interpolation and Boltzmann transport, 4 runs (12 atoms, 10 bands): from 4 s (56 irreducible k-points) to 8 s (702 irreducible k-points) on 4 vCPUs (Intel Xeon), summing to 23 s.", "Together these used 33 vCPU-minutes."]}}